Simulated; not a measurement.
{"material": "amorphous Sr₀.₉Mg₀.₁O₁ on GaN", "family": "amorphous insulators on GaN and silicon carbide", "design": {"channel": "GaN", "host": "Sr", "guest": "Mg", "share": 0.1, "nitrogen": 0}, "what": "one periodic stack of amorphous Sr₀.₉Mg₀.₁O₁ and GaN(0001), with two interfaces", "formula": "Ga120Mg5Sr49H18N120O63", "method": "Quenched from the melt with the learned potential PET-MAD, and partly relaxed in r²SCAN with the channel's inner planes held. The barriers use this stack's line-up, HSE06 edges for the channel, and dielectric-dependent PBE0 edges for the vibrating glass. The channel is two mirrored halves, whose backs are capped with hydrogen and face each other across a gap.", "check_against_measurements": {"summary": "Barriers for holes were compared with 18 photoemission values from three groups, mostly of simple oxides on GaN. A change of insulator within one group's values was 0.63 eV off, against 1.03 eV for predicting no change, but among the metal oxides alone it was hardly better than predicting no change. Barriers for electrons failed the same check (1.6 eV off, no better than no change), and oxynitrides, the interface's own dipole and the other properties are unchecked.", "properties": {"barrier for holes": {"bar": "missed, with an error in a change of 0.63 eV, where 0.5 was allowed and predicting no change gives 1.03", "least_change_taken_as_resolved": "0.65 eV"}}, "failed": {"barrier for electrons": "an error in a change of 1.63 eV, against a bar of 0.50 and 1.60 for predicting no change"}}, "known_limit": "Against 12 measured cases on GaN and SiC, ten of this method's conduction edges were within about 0.8 eV, as often high as low. MgO's was about 3 eV too low, and that of an oxide of Al and Ti 1.5 eV too high. So a change in the barrier for electrons between insulators was no better than predicting none.", "caveats": ["By our own rule, a cell is partly crystallised if its cations' strongest Bragg peak is over half a perfect crystal's. Glassy ones have 0.15 to 0.4 of it, and some lie between.", "The hybrid's gaps of these glasses can miss those of real films by about 2 eV either way. Silica's is 9.9 eV against a measured 8.9 (Afanas'ev and Stesmans, 2000), and MgO's barriers on GaN are 2.3 eV for holes and 0.1 for electrons, against a measured 1.2 and 2.8 (Supardan and colleagues, 2019)."], "quench_ps": 13.8, "partly_crystallised": false, "strongest_bragg_peak_of_the_cations": 0.268, "barriers_ev": {"electrons": 0.898, "holes": 0.261}, "r2scan_gap_at_one_k_point_ev": 0.947, "largest_force_left_ev_angstrom": 0.049, "structure_from_learned_potential": {"lattice_angstrom": [[9.567, 5.524, 0.0], [-9.567, 5.524, 0.0], [0.0, 0.0, 55.258]], "sites_fractional": [["Ga", 0.9992, 0.4942, 0.5099], ["Ga", 0.188, 0.8299, 0.5084], ["Ga", 0.0009, 0.0002, 0.5108], ["Ga", 0.1745, 0.3314, 0.5104], ["Ga", 0.3277, 0.6811, 0.5048], ["Ga", 0.3365, 0.1648, 0.5109], ["Ga", 0.5044, 0.5247, 0.5096], ["Ga", 0.6664, 0.8517, 0.5059], ["Ga", 0.5151, 0.9925, 0.5047], ["Ga", 0.6675, 0.3369, 0.5116], ["Ga", 0.8453, 0.6735, 0.5083], ["Ga", 0.8267, 0.16, 0.5003], ["N", 0.153, 0.6562, 0.4941], ["N", 0.3472, 0.0044, 0.4971], ["N", 0.1709, 0.1647, 0.4977], ["N", 0.3297, 0.5071, 0.4973], ["N", 0.4974, 0.826, 0.4921], ["N", 0.5012, 0.3442, 0.4997], ["N", 0.6769, 0.6825, 0.4972], ["N", 0.8405, 0.0009, 0.4942], ["N", 0.6663, 0.174, 0.4951], ["N", 0.8331, 0.4977, 0.4976], ["N", 0.0177, 0.8415, 0.498], ["N", 0.0014, 0.3273, 0.4973], ["Ga", 0.164, 0.6655, 0.4598], ["Ga", 0.3339, 0.001, 0.4612], ["Ga", 0.167, 0.1659, 0.462], ["Ga", 0.3329, 0.5003, 0.4614], ["Ga", 0.4997, 0.8321, 0.4582], ["Ga", 0.5001, 0.3348, 0.4626], ["Ga", 0.668, 0.6681, 0.4614], ["Ga", 0.835, 0.9982, 0.4593], ["Ga", 0.665, 0.1689, 0.4596], ["Ga", 0.8333, 0.4992, 0.4619], ["Ga", 0.0029, 0.835, 0.4619], ["Ga", 0.0032, 0.3355, 0.4609], ["N", 0.0, 0.5, 0.4492], ["N", 0.1667, 0.8333, 0.4492], ["N", 0.0, 0.0, 0.4492], ["N", 0.1667, 0.3333, 0.4492], ["N", 0.3333, 0.6667, 0.4492], ["N", 0.3333, 0.1667, 0.4492], ["N", 0.5, 0.5, 0.4492], ["N", 0.6667, 0.8333, 0.4492], ["N", 0.5, 0.0, 0.4492], ["N", 0.6667, 0.3333, 0.4492], ["N", 0.8333, 0.6667, 0.4492], ["N", 0.8333, 0.1667, 0.4492], ["Ga", 0.0, 0.5, 0.4138], ["Ga", 0.1667, 0.8333, 0.4138], ["Ga", 0.0, 0.0, 0.4138], ["Ga", 0.1667, 0.3333, 0.4138], ["Ga", 0.3333, 0.6667, 0.4138], ["Ga", 0.3333, 0.1667, 0.4138], ["Ga", 0.5, 0.5, 0.4138], ["Ga", 0.6667, 0.8333, 0.4138], ["Ga", 0.5, 0.0, 0.4138], ["Ga", 0.6667, 0.3333, 0.4138], ["Ga", 0.8333, 0.6667, 0.4138], ["Ga", 0.8333, 0.1667, 0.4138], ["N", 0.1667, 0.6667, 0.4022], ["N", 0.3333, 1.0, 0.4022], ["N", 0.1667, 0.1667, 0.4022], ["N", 0.3333, 0.5, 0.4022], ["N", 0.5, 0.8333, 0.4022], ["N", 0.5, 0.3333, 0.4022], ["N", 0.6667, 0.6667, 0.4022], ["N", 0.8333, 1.0, 0.4022], ["N", 0.6667, 0.1667, 0.4022], ["N", 0.8333, 0.5, 0.4022], ["N", 0.0, 0.8333, 0.4022], ["N", 1.0, 0.3333, 0.4022], ["Ga", 0.1667, 0.6667, 0.3668], ["Ga", 0.3333, 1.0, 0.3668], ["Ga", 0.1667, 0.1667, 0.3668], ["Ga", 0.3333, 0.5, 0.3668], ["Ga", 0.5, 0.8333, 0.3668], ["Ga", 0.5, 0.3333, 0.3668], ["Ga", 0.6667, 0.6667, 0.3668], ["Ga", 0.8333, 1.0, 0.3668], ["Ga", 0.6667, 0.1667, 0.3668], ["Ga", 0.8333, 0.5, 0.3668], ["Ga", 0.0, 0.8333, 0.3668], ["Ga", 1.0, 0.3333, 0.3668], ["N", 0.0, 0.5, 0.3552], ["N", 0.1667, 0.8333, 0.3552], ["N", 0.0, 0.0, 0.3552], ["N", 0.1667, 0.3333, 0.3552], ["N", 0.3333, 0.6667, 0.3552], ["N", 0.3333, 0.1667, 0.3552], ["N", 0.5, 0.5, 0.3552], ["N", 0.6667, 0.8333, 0.3552], ["N", 0.5, 0.0, 0.3552], ["N", 0.6667, 0.3333, 0.3552], ["N", 0.8333, 0.6667, 0.3552], ["N", 0.8333, 0.1667, 0.3552], ["Ga", 0.0, 0.5, 0.3198], ["Ga", 0.1667, 0.8333, 0.3198], ["Ga", 0.0, 0.0, 0.3198], ["Ga", 0.1667, 0.3333, 0.3198], ["Ga", 0.3333, 0.6667, 0.3198], ["Ga", 0.3333, 0.1667, 0.3198], ["Ga", 0.5, 0.5, 0.3198], ["Ga", 0.6667, 0.8333, 0.3198], ["Ga", 0.5, 0.0, 0.3198], ["Ga", 0.6667, 0.3333, 0.3198], ["Ga", 0.8333, 0.6667, 0.3198], ["Ga", 0.8333, 0.1667, 0.3198], ["N", 0.1667, 0.6667, 0.3082], ["N", 0.3333, 1.0, 0.3082], ["N", 0.1667, 0.1667, 0.3082], ["N", 0.3333, 0.5, 0.3082], ["N", 0.5, 0.8333, 0.3082], ["N", 0.5, 0.3333, 0.3082], ["N", 0.6667, 0.6667, 0.3082], ["N", 0.8333, 1.0, 0.3082], ["N", 0.6667, 0.1667, 0.3082], ["N", 0.8333, 0.5, 0.3082], ["N", 0.0, 0.8333, 0.3082], ["N", 1.0, 0.3333, 0.3082], ["H", 0.3333, 1.0, 0.2897], ["H", 0.1667, 0.1667, 0.2897], ["H", 0.3333, 0.5, 0.2897], ["H", 0.5, 0.8333, 0.2897], ["H", 0.6667, 0.6667, 0.2897], ["H", 0.6667, 0.1667, 0.2897], ["H", 0.8333, 0.5, 0.2897], ["H", 0.0, 0.8333, 0.2897], ["H", 1.0, 0.3333, 0.2897], ["Ga", 0.9949, 0.4974, 0.9986], ["Ga", 0.1666, 0.8499, 0.0017], ["Ga", 0.0164, 0.9997, 0.0034], ["Ga", 0.1595, 0.3348, 0.9974], ["Ga", 0.3361, 0.6708, 0.9972], ["Ga", 0.3154, 0.1539, 0.0048], ["Ga", 0.4862, 0.4825, 0.9977], ["Ga", 0.6662, 0.8288, 0.0077], ["Ga", 0.4966, 0.0033, 0.9988], ["Ga", 0.6624, 0.3268, 0.9982], ["Ga", 0.8334, 0.6622, 0.9983], ["Ga", 0.83, 0.1604, 0.9984], ["N", 0.1671, 0.6741, 0.0089], ["N", 0.3352, 0.999, 0.0142], ["N", 0.1626, 0.1778, 0.0139], ["N", 0.3283, 0.5007, 0.01], ["N", 0.5013, 0.8364, 0.0114], ["N", 0.4917, 0.3225, 0.0117], ["N", 0.6598, 0.6558, 0.0098], ["N", 0.8396, 0.9956, 0.0111], ["N", 0.6659, 0.1616, 0.0112], ["N", 0.8283, 0.4959, 0.0111], ["N", 0.9922, 0.8246, 0.0135], ["N", 0.9943, 0.3313, 0.0109], ["Ga", 0.1664, 0.667, 0.0459], ["Ga", 0.3342, 0.9995, 0.0486], ["Ga", 0.1666, 0.1698, 0.0485], ["Ga", 0.3323, 0.4996, 0.0457], ["Ga", 0.497, 0.8338, 0.0473], ["Ga", 0.5006, 0.3328, 0.0468], ["Ga", 0.666, 0.6619, 0.047], ["Ga", 0.836, 0.0026, 0.0477], ["Ga", 0.6666, 0.1666, 0.0463], ["Ga", 0.8329, 0.4987, 0.0463], ["Ga", 0.9986, 0.8311, 0.0481], ["Ga", 0.9999, 0.3334, 0.0462], ["N", 0.0, 0.5, 0.0586], ["N", 0.1667, 0.8333, 0.0586], ["N", 0.0, 0.0, 0.0586], ["N", 0.1667, 0.3333, 0.0586], ["N", 0.3333, 0.6667, 0.0586], ["N", 0.3333, 0.1667, 0.0586], ["N", 0.5, 0.5, 0.0586], ["N", 0.6667, 0.8333, 0.0586], ["N", 0.5, 0.0, 0.0586], ["N", 0.6667, 0.3333, 0.0586], ["N", 0.8333, 0.6667, 0.0586], ["N", 0.8333, 0.1667, 0.0586], ["Ga", 0.0, 0.5, 0.094], ["Ga", 0.1667, 0.8333, 0.094], ["Ga", 0.0, 0.0, 0.094], ["Ga", 0.1667, 0.3333, 0.094], ["Ga", 0.3333, 0.6667, 0.094], ["Ga", 0.3333, 0.1667, 0.094], ["Ga", 0.5, 0.5, 0.094], ["Ga", 0.6667, 0.8333, 0.094], ["Ga", 0.5, 0.0, 0.094], ["Ga", 0.6667, 0.3333, 0.094], ["Ga", 0.8333, 0.6667, 0.094], ["Ga", 0.8333, 0.1667, 0.094], ["N", 0.1667, 0.6667, 0.1056], ["N", 0.3333, 1.0, 0.1056], ["N", 0.1667, 0.1667, 0.1056], ["N", 0.3333, 0.5, 0.1056], ["N", 0.5, 0.8333, 0.1056], ["N", 0.5, 0.3333, 0.1056], ["N", 0.6667, 0.6667, 0.1056], ["N", 0.8333, 1.0, 0.1056], ["N", 0.6667, 0.1667, 0.1056], ["N", 0.8333, 0.5, 0.1056], ["N", 0.0, 0.8333, 0.1056], ["N", 1.0, 0.3333, 0.1056], ["Ga", 0.1667, 0.6667, 0.141], ["Ga", 0.3333, 1.0, 0.141], ["Ga", 0.1667, 0.1667, 0.141], ["Ga", 0.3333, 0.5, 0.141], ["Ga", 0.5, 0.8333, 0.141], ["Ga", 0.5, 0.3333, 0.141], ["Ga", 0.6667, 0.6667, 0.141], ["Ga", 0.8333, 1.0, 0.141], ["Ga", 0.6667, 0.1667, 0.141], ["Ga", 0.8333, 0.5, 0.141], ["Ga", 0.0, 0.8333, 0.141], ["Ga", 1.0, 0.3333, 0.141], ["N", 0.0, 0.5, 0.1526], ["N", 0.1667, 0.8333, 0.1526], ["N", 0.0, 0.0, 0.1526], ["N", 0.1667, 0.3333, 0.1526], ["N", 0.3333, 0.6667, 0.1526], ["N", 0.3333, 0.1667, 0.1526], ["N", 0.5, 0.5, 0.1526], ["N", 0.6667, 0.8333, 0.1526], ["N", 0.5, 0.0, 0.1526], ["N", 0.6667, 0.3333, 0.1526], ["N", 0.8333, 0.6667, 0.1526], ["N", 0.8333, 0.1667, 0.1526], ["Ga", 0.0, 0.5, 0.188], ["Ga", 0.1667, 0.8333, 0.188], ["Ga", 0.0, 0.0, 0.188], ["Ga", 0.1667, 0.3333, 0.188], ["Ga", 0.3333, 0.6667, 0.188], ["Ga", 0.3333, 0.1667, 0.188], ["Ga", 0.5, 0.5, 0.188], ["Ga", 0.6667, 0.8333, 0.188], ["Ga", 0.5, 0.0, 0.188], ["Ga", 0.6667, 0.3333, 0.188], ["Ga", 0.8333, 0.6667, 0.188], ["Ga", 0.8333, 0.1667, 0.188], ["N", 0.1667, 0.6667, 0.1996], ["N", 0.3333, 1.0, 0.1996], ["N", 0.1667, 0.1667, 0.1996], ["N", 0.3333, 0.5, 0.1996], ["N", 0.5, 0.8333, 0.1996], ["N", 0.5, 0.3333, 0.1996], ["N", 0.6667, 0.6667, 0.1996], ["N", 0.8333, 1.0, 0.1996], ["N", 0.6667, 0.1667, 0.1996], ["N", 0.8333, 0.5, 0.1996], ["N", 0.0, 0.8333, 0.1996], ["N", 1.0, 0.3333, 0.1996], ["H", 0.3333, 1.0, 0.218], ["H", 0.1667, 0.1667, 0.218], ["H", 0.3333, 0.5, 0.218], ["H", 0.5, 0.8333, 0.218], ["H", 0.6667, 0.6667, 0.218], ["H", 0.6667, 0.1667, 0.218], ["H", 0.8333, 0.5, 0.218], ["H", 0.0, 0.8333, 0.218], ["H", 1.0, 0.3333, 0.218], ["Sr", 0.939, 0.2218, 0.5539], ["Sr", 0.945, 0.0727, 0.6322], ["Sr", 0.0853, 0.8647, 0.9008], ["O", 0.7151, 0.6035, 0.5888], ["Sr", 0.3892, 0.1806, 0.9496], ["O", 0.1204, 0.8229, 0.7911], ["Sr", 0.4943, 0.9376, 0.716], ["Sr", 0.2232, 0.2428, 0.7414], ["Sr", 0.5393, 0.8337, 0.6135], ["Sr", 0.8754, 0.3415, 0.74], ["O", 0.8206, 0.6334, 0.8941], ["O", 0.4874, 0.5137, 0.6587], ["Sr", 0.8656, 0.5267, 0.5668], ["O", 0.043, 0.7179, 0.658], ["O", 0.8486, 0.9182, 0.9193], ["O", 0.6477, 0.1314, 0.7523], ["Sr", 0.2809, 0.3912, 0.6813], ["Sr", 0.2338, 0.6159, 0.7352], ["O", 0.1284, 0.4575, 0.6603], ["O", 0.3762, 0.6972, 0.9649], ["O", 0.5762, 0.3479, 0.8569], ["O", 0.1848, 0.3262, 0.5438], ["O", 0.6635, 0.3109, 0.5452], ["O", 0.4125, 0.8693, 0.6454], ["Sr", 0.6245, 0.7549, 0.6727], ["O", 0.1247, 0.9414, 0.6065], ["Sr", 0.3175, 0.1352, 0.6278], ["O", 0.9602, 0.5825, 0.7488], ["Sr", 0.5917, 0.3978, 0.6803], ["O", 0.7438, 0.6868, 0.702], ["O", 0.5683, 0.635, 0.9246], ["O", 0.8113, 0.3879, 0.6977], ["O", 0.1343, 0.3114, 0.9642], ["Sr", 0.4828, 0.3783, 0.5608], ["Sr", 0.1798, 0.9009, 0.7484], ["O", 0.7245, 0.0057, 0.6948], ["Sr", 0.8737, 0.687, 0.7805], ["O", 0.6682, 0.8094, 0.874], ["Sr", 0.4939, 0.0433, 0.5565], ["O", 0.756, 0.7987, 0.7585], ["Sr", 0.655, 0.1485, 0.9375], ["Mg", 0.7249, 0.7424, 0.902], ["O", 0.6423, 0.9754, 0.5301], ["Mg", 0.9655, 0.3186, 0.9505], ["O", 0.5043, 0.5826, 0.5415], ["O", 0.8616, 0.7164, 0.8239], ["O", 0.7485, 0.8354, 0.6327], ["Mg", 0.475, 0.0539, 0.7724], ["O", 0.459, 0.4318, 0.9661], ["O", 0.3979, 0.6305, 0.7672], ["Sr", 0.8495, 0.9188, 0.721], ["Mg", 0.3549, 0.839, 0.9451], ["Sr", 0.5984, 0.8658, 0.7748], ["O", 0.487, 0.9713, 0.8041], ["Sr", 0.2724, 0.5727, 0.5567], ["Sr", 0.6957, 0.6127, 0.8536], ["Sr", 0.7343, 0.7695, 0.559], ["O", 0.0204, 0.4769, 0.5425], ["O", 0.8367, 0.2031, 0.6455], ["O", 0.8275, 0.1308, 0.9659], ["O", 0.8897, 0.2634, 0.9175], ["O", 0.1699, 0.16, 0.6575], ["Sr", 0.2557, 0.701, 0.6738], ["O", 0.1636, 0.0116, 0.98], ["Sr", 0.1843, 0.4095, 0.617], ["Sr", 0.2015, 0.9916, 0.6858], ["O", 0.0831, 0.3458, 0.7248], ["O", 0.649, 0.314, 0.9661], ["Sr", 0.5453, 0.6088, 0.7327], ["O", 0.2093, 0.1117, 0.9177], ["Sr", 0.2875, 0.748, 0.7927], ["O", 0.6522, 0.1079, 0.8718], ["Sr", 0.644, 0.839, 0.9465], ["O", 0.0948, 0.0217, 0.7216], ["Sr", 0.1934, 0.7533, 0.6159], ["O", 0.3075, 0.791, 0.5321], ["O", 0.9522, 0.0057, 0.5426], ["O", 0.9861, 0.2122, 0.5949], ["O", 0.2019, 0.7949, 0.7096], ["O", 0.3447, 0.3082, 0.5993], ["O", 0.5572, 0.2779, 0.9161], ["Sr", 0.556, 0.4795, 0.6203], ["Sr", 0.381, 0.204, 0.8852], ["Sr", 0.3363, 0.5024, 0.9405], ["O", 0.8685, 0.6866, 0.9659], ["Sr", 0.5362, 0.2477, 0.7298], ["O", 0.3176, 0.6383, 0.5984], ["Sr", 0.6731, 0.5039, 0.9395], ["O", 0.3784, 0.8681, 0.756], ["O", 1.0, 0.4939, 0.9654], ["Sr", 0.5196, 0.1217, 0.8386], ["Sr", 0.148, 0.1065, 0.5717], ["O", 0.4486, 0.0004, 0.9672], ["O", 0.8572, 0.6825, 0.5407], ["Sr", 0.4907, 0.8688, 0.8809], ["O", 0.6174, 0.3138, 0.6397], ["Mg", 0.0174, 0.6619, 0.9523], ["Sr", 0.9029, 0.7455, 0.6212], ["Sr", 0.93, 0.2439, 0.6867], ["Sr", 0.9391, 0.6442, 0.7054], ["O", 0.5123, 0.9052, 0.9224], ["Sr", 0.7446, 0.3586, 0.8865], ["O", 0.4579, 0.1174, 0.6929], ["Sr", 0.9158, 0.4655, 0.6507], ["O", 0.5809, 0.0428, 0.594], ["O", 0.3371, 0.1389, 0.5441], ["O", 0.4251, 0.3753, 0.7164], ["O", 0.4229, 0.6888, 0.7048], ["O", 0.1696, 0.7859, 0.9331], ["O", 0.9613, 0.5358, 0.6087], ["Sr", 0.0302, 0.0718, 0.9448], ["Sr", 0.0894, 0.8896, 0.8286], ["Sr", 0.7699, 0.2525, 0.608], ["Sr", 0.8338, 0.0694, 0.8881], ["Sr", 0.5982, 0.0936, 0.6611], ["O", 0.3666, 0.1405, 0.76], ["O", 0.2674, 0.9741, 0.8634]]}, "structure_after_r2scan": {"lattice_angstrom": [[9.567, 5.524, 0.0], [-9.567, 5.524, 0.0], [0.0, 0.0, 55.258]], "sites_fractional": [["Ga", 0.9993, 0.4924, 0.5099], ["Ga", 0.1876, 0.83, 0.5083], ["Ga", 0.0025, 0.002, 0.5107], ["Ga", 0.1727, 0.3315, 0.5106], ["Ga", 0.33, 0.6819, 0.5053], ["Ga", 0.3374, 0.1667, 0.5109], ["Ga", 0.5035, 0.5246, 0.5094], ["Ga", 0.6703, 0.85, 0.5049], ["Ga", 0.513, 0.996, 0.5039], ["Ga", 0.6682, 0.3389, 0.5107], ["Ga", 0.8452, 0.6739, 0.5083], ["Ga", 0.8162, 0.1496, 0.5039], ["N", 0.155, 0.6565, 0.4943], ["N", 0.3448, 0.0042, 0.4968], ["N", 0.1721, 0.1663, 0.4976], ["N", 0.3293, 0.5076, 0.4972], ["N", 0.5005, 0.829, 0.4926], ["N", 0.5013, 0.3459, 0.4993], ["N", 0.6765, 0.6804, 0.4967], ["N", 0.8427, 0.0003, 0.4938], ["N", 0.6651, 0.1761, 0.4945], ["N", 0.8354, 0.5, 0.4974], ["N", 0.0179, 0.8416, 0.4981], ["N", 0.9955, 0.3215, 0.4981], ["Ga", 0.1639, 0.6651, 0.46], ["Ga", 0.3336, 0.0012, 0.4611], ["Ga", 0.1671, 0.1663, 0.4622], ["Ga", 0.3323, 0.5002, 0.4615], ["Ga", 0.4998, 0.8322, 0.4585], ["Ga", 0.5002, 0.335, 0.4627], ["Ga", 0.6681, 0.6678, 0.4612], ["Ga", 0.8357, 0.9997, 0.4595], ["Ga", 0.6665, 0.1696, 0.4598], ["Ga", 0.8338, 0.4995, 0.4619], ["Ga", 0.003, 0.8355, 0.4621], ["Ga", 0.0009, 0.3329, 0.4619], ["N", 0.0, 0.5, 0.4492], ["N", 0.1667, 0.8333, 0.4492], ["N", 0.0, 0.0, 0.4492], ["N", 0.1667, 0.3333, 0.4492], ["N", 0.3333, 0.6667, 0.4492], ["N", 0.3333, 0.1667, 0.4492], ["N", 0.5, 0.5, 0.4492], ["N", 0.6667, 0.8333, 0.4492], ["N", 0.5, 0.0, 0.4492], ["N", 0.6667, 0.3333, 0.4492], ["N", 0.8333, 0.6667, 0.4492], ["N", 0.8333, 0.1667, 0.4492], ["Ga", 0.0, 0.5, 0.4138], ["Ga", 0.1667, 0.8333, 0.4138], ["Ga", 0.0, 0.0, 0.4138], ["Ga", 0.1667, 0.3333, 0.4138], ["Ga", 0.3333, 0.6667, 0.4138], ["Ga", 0.3333, 0.1667, 0.4138], ["Ga", 0.5, 0.5, 0.4138], ["Ga", 0.6667, 0.8333, 0.4138], ["Ga", 0.5, 0.0, 0.4138], ["Ga", 0.6667, 0.3333, 0.4138], ["Ga", 0.8333, 0.6667, 0.4138], ["Ga", 0.8333, 0.1667, 0.4138], ["N", 0.1667, 0.6667, 0.4022], ["N", 0.3333, 1.0, 0.4022], ["N", 0.1667, 0.1667, 0.4022], ["N", 0.3333, 0.5, 0.4022], ["N", 0.5, 0.8333, 0.4022], ["N", 0.5, 0.3333, 0.4022], ["N", 0.6667, 0.6667, 0.4022], ["N", 0.8333, 1.0, 0.4022], ["N", 0.6667, 0.1667, 0.4022], ["N", 0.8333, 0.5, 0.4022], ["N", 0.0, 0.8333, 0.4022], ["N", 1.0, 0.3333, 0.4022], ["Ga", 0.1667, 0.6667, 0.3668], ["Ga", 0.3333, 1.0, 0.3668], ["Ga", 0.1667, 0.1667, 0.3668], ["Ga", 0.3333, 0.5, 0.3668], ["Ga", 0.5, 0.8333, 0.3668], ["Ga", 0.5, 0.3333, 0.3668], ["Ga", 0.6667, 0.6667, 0.3668], ["Ga", 0.8333, 1.0, 0.3668], ["Ga", 0.6667, 0.1667, 0.3668], ["Ga", 0.8333, 0.5, 0.3668], ["Ga", 0.0, 0.8333, 0.3668], ["Ga", 1.0, 0.3333, 0.3668], ["N", 0.0, 0.5, 0.3552], ["N", 0.1667, 0.8333, 0.3552], ["N", 0.0, 0.0, 0.3552], ["N", 0.1667, 0.3333, 0.3552], ["N", 0.3333, 0.6667, 0.3552], ["N", 0.3333, 0.1667, 0.3552], ["N", 0.5, 0.5, 0.3552], ["N", 0.6667, 0.8333, 0.3552], ["N", 0.5, 0.0, 0.3552], ["N", 0.6667, 0.3333, 0.3552], ["N", 0.8333, 0.6667, 0.3552], ["N", 0.8333, 0.1667, 0.3552], ["Ga", 0.0, 0.5, 0.3198], ["Ga", 0.1667, 0.8333, 0.3198], ["Ga", 0.0, 0.0, 0.3198], ["Ga", 0.1667, 0.3333, 0.3198], ["Ga", 0.3333, 0.6667, 0.3198], ["Ga", 0.3333, 0.1667, 0.3198], ["Ga", 0.5, 0.5, 0.3198], ["Ga", 0.6667, 0.8333, 0.3198], ["Ga", 0.5, 0.0, 0.3198], ["Ga", 0.6667, 0.3333, 0.3198], ["Ga", 0.8333, 0.6667, 0.3198], ["Ga", 0.8333, 0.1667, 0.3198], ["N", 0.1667, 0.6667, 0.3082], ["N", 0.3333, 1.0, 0.3082], ["N", 0.1667, 0.1667, 0.3082], ["N", 0.3333, 0.5, 0.3082], ["N", 0.5, 0.8333, 0.3082], ["N", 0.5, 0.3333, 0.3082], ["N", 0.6667, 0.6667, 0.3082], ["N", 0.8333, 1.0, 0.3082], ["N", 0.6667, 0.1667, 0.3082], ["N", 0.8333, 0.5, 0.3082], ["N", 0.0, 0.8333, 0.3082], ["N", 1.0, 0.3333, 0.3082], ["H", 0.3333, 1.0, 0.2897], ["H", 0.1667, 0.1667, 0.2897], ["H", 0.3333, 0.5, 0.2897], ["H", 0.5, 0.8333, 0.2897], ["H", 0.6667, 0.6667, 0.2897], ["H", 0.6667, 0.1667, 0.2897], ["H", 0.8333, 0.5, 0.2897], ["H", 0.0, 0.8333, 0.2897], ["H", 1.0, 0.3333, 0.2897], ["Ga", 0.9958, 0.497, 0.9985], ["Ga", 0.1676, 0.8498, 0.0014], ["Ga", 0.0172, 1.0, 0.0028], ["Ga", 0.1611, 0.3345, 0.9974], ["Ga", 0.3371, 0.6706, 0.9971], ["Ga", 0.3161, 0.1541, 0.0043], ["Ga", 0.488, 0.4833, 0.9975], ["Ga", 0.6666, 0.8292, 0.0076], ["Ga", 0.4974, 0.0036, 0.9987], ["Ga", 0.664, 0.3273, 0.998], ["Ga", 0.8356, 0.6631, 0.9983], ["Ga", 0.8312, 0.1606, 0.9984], ["N", 0.1679, 0.6738, 0.0088], ["N", 0.3354, 0.9993, 0.014], ["N", 0.1634, 0.177, 0.0138], ["N", 0.3299, 0.5007, 0.01], ["N", 0.5015, 0.8365, 0.0114], ["N", 0.4928, 0.3226, 0.0114], ["N", 0.6616, 0.6568, 0.0098], ["N", 0.8404, 0.9958, 0.011], ["N", 0.6672, 0.1621, 0.0112], ["N", 0.8298, 0.4964, 0.0111], ["N", 0.9943, 0.8261, 0.0134], ["N", 0.9959, 0.3314, 0.0109], ["Ga", 0.1665, 0.6672, 0.0457], ["Ga", 0.3342, 0.9996, 0.0484], ["Ga", 0.1667, 0.1698, 0.0483], ["Ga", 0.3323, 0.4995, 0.0456], ["Ga", 0.497, 0.8339, 0.0472], ["Ga", 0.5004, 0.3324, 0.0466], ["Ga", 0.6661, 0.6618, 0.0469], ["Ga", 0.8364, 0.0027, 0.0475], ["Ga", 0.6668, 0.1666, 0.0462], ["Ga", 0.833, 0.4987, 0.0462], ["Ga", 0.9989, 0.8313, 0.048], ["Ga", 0.0, 0.3334, 0.0461], ["N", 0.0, 0.5, 0.0586], ["N", 0.1667, 0.8333, 0.0586], ["N", 0.0, 0.0, 0.0586], ["N", 0.1667, 0.3333, 0.0586], ["N", 0.3333, 0.6667, 0.0586], ["N", 0.3333, 0.1667, 0.0586], ["N", 0.5, 0.5, 0.0586], ["N", 0.6667, 0.8333, 0.0586], ["N", 0.5, 0.0, 0.0586], ["N", 0.6667, 0.3333, 0.0586], ["N", 0.8333, 0.6667, 0.0586], ["N", 0.8333, 0.1667, 0.0586], ["Ga", 0.0, 0.5, 0.094], ["Ga", 0.1667, 0.8333, 0.094], ["Ga", 0.0, 0.0, 0.094], ["Ga", 0.1667, 0.3333, 0.094], ["Ga", 0.3333, 0.6667, 0.094], ["Ga", 0.3333, 0.1667, 0.094], ["Ga", 0.5, 0.5, 0.094], ["Ga", 0.6667, 0.8333, 0.094], ["Ga", 0.5, 0.0, 0.094], ["Ga", 0.6667, 0.3333, 0.094], ["Ga", 0.8333, 0.6667, 0.094], ["Ga", 0.8333, 0.1667, 0.094], ["N", 0.1667, 0.6667, 0.1056], ["N", 0.3333, 1.0, 0.1056], ["N", 0.1667, 0.1667, 0.1056], ["N", 0.3333, 0.5, 0.1056], ["N", 0.5, 0.8333, 0.1056], ["N", 0.5, 0.3333, 0.1056], ["N", 0.6667, 0.6667, 0.1056], ["N", 0.8333, 1.0, 0.1056], ["N", 0.6667, 0.1667, 0.1056], ["N", 0.8333, 0.5, 0.1056], ["N", 0.0, 0.8333, 0.1056], ["N", 1.0, 0.3333, 0.1056], ["Ga", 0.1667, 0.6667, 0.141], ["Ga", 0.3333, 1.0, 0.141], ["Ga", 0.1667, 0.1667, 0.141], ["Ga", 0.3333, 0.5, 0.141], ["Ga", 0.5, 0.8333, 0.141], ["Ga", 0.5, 0.3333, 0.141], ["Ga", 0.6667, 0.6667, 0.141], ["Ga", 0.8333, 1.0, 0.141], ["Ga", 0.6667, 0.1667, 0.141], ["Ga", 0.8333, 0.5, 0.141], ["Ga", 0.0, 0.8333, 0.141], ["Ga", 1.0, 0.3333, 0.141], ["N", 0.0, 0.5, 0.1526], ["N", 0.1667, 0.8333, 0.1526], ["N", 0.0, 0.0, 0.1526], ["N", 0.1667, 0.3333, 0.1526], ["N", 0.3333, 0.6667, 0.1526], ["N", 0.3333, 0.1667, 0.1526], ["N", 0.5, 0.5, 0.1526], ["N", 0.6667, 0.8333, 0.1526], ["N", 0.5, 0.0, 0.1526], ["N", 0.6667, 0.3333, 0.1526], ["N", 0.8333, 0.6667, 0.1526], ["N", 0.8333, 0.1667, 0.1526], ["Ga", 0.0, 0.5, 0.188], ["Ga", 0.1667, 0.8333, 0.188], ["Ga", 0.0, 0.0, 0.188], ["Ga", 0.1667, 0.3333, 0.188], ["Ga", 0.3333, 0.6667, 0.188], ["Ga", 0.3333, 0.1667, 0.188], ["Ga", 0.5, 0.5, 0.188], ["Ga", 0.6667, 0.8333, 0.188], ["Ga", 0.5, 0.0, 0.188], ["Ga", 0.6667, 0.3333, 0.188], ["Ga", 0.8333, 0.6667, 0.188], ["Ga", 0.8333, 0.1667, 0.188], ["N", 0.1667, 0.6667, 0.1996], ["N", 0.3333, 1.0, 0.1996], ["N", 0.1667, 0.1667, 0.1996], ["N", 0.3333, 0.5, 0.1996], ["N", 0.5, 0.8333, 0.1996], ["N", 0.5, 0.3333, 0.1996], ["N", 0.6667, 0.6667, 0.1996], ["N", 0.8333, 1.0, 0.1996], ["N", 0.6667, 0.1667, 0.1996], ["N", 0.8333, 0.5, 0.1996], ["N", 0.0, 0.8333, 0.1996], ["N", 1.0, 0.3333, 0.1996], ["H", 0.3333, 1.0, 0.218], ["H", 0.1667, 0.1667, 0.218], ["H", 0.3333, 0.5, 0.218], ["H", 0.5, 0.8333, 0.218], ["H", 0.6667, 0.6667, 0.218], ["H", 0.6667, 0.1667, 0.218], ["H", 0.8333, 0.5, 0.218], ["H", 0.0, 0.8333, 0.218], ["H", 1.0, 0.3333, 0.218], ["Sr", 0.9437, 0.2216, 0.5558], ["Sr", 0.9647, 0.0743, 0.632], ["Sr", 0.0955, 0.8619, 0.9005], ["O", 0.7064, 0.5954, 0.588], ["Sr", 0.3947, 0.183, 0.9493], ["O", 0.1416, 0.8295, 0.7913], ["Sr", 0.5253, 0.9558, 0.717], ["Sr", 0.249, 0.2637, 0.7432], ["Sr", 0.5503, 0.8509, 0.614], ["Sr", 0.9029, 0.3537, 0.739], ["O", 0.8307, 0.6356, 0.8949], ["O", 0.5146, 0.5249, 0.6592], ["Sr", 0.8639, 0.5271, 0.5665], ["O", 0.0516, 0.7193, 0.6571], ["O", 0.8514, 0.9188, 0.9196], ["O", 0.674, 0.145, 0.7529], ["Sr", 0.3103, 0.4247, 0.6831], ["Sr", 0.2556, 0.6331, 0.7343], ["O", 0.1613, 0.4856, 0.6591], ["O", 0.3799, 0.6968, 0.9649], ["O", 0.5886, 0.35, 0.8572], ["O", 0.1897, 0.3305, 0.5437], ["O", 0.6665, 0.3167, 0.5441], ["O", 0.4132, 0.9157, 0.6417], ["Sr", 0.6514, 0.766, 0.6733], ["O", 0.1157, 0.9377, 0.6069], ["Sr", 0.3154, 0.111, 0.6291], ["O", 0.9909, 0.5957, 0.7483], ["Sr", 0.6211, 0.4169, 0.6822], ["O", 0.7645, 0.6927, 0.7029], ["O", 0.5717, 0.6348, 0.9237], ["O", 0.8414, 0.4004, 0.6975], ["O", 0.1398, 0.3128, 0.9641], ["Sr", 0.4903, 0.3866, 0.5613], ["Sr", 0.205, 0.9163, 0.7493], ["O", 0.751, 0.0127, 0.6964], ["Sr", 0.8965, 0.6903, 0.7805], ["O", 0.6795, 0.8129, 0.8734], ["Sr", 0.5168, 0.0605, 0.5563], ["O", 0.7736, 0.8017, 0.7595], ["Sr", 0.6616, 0.1492, 0.9373], ["Mg", 0.7319, 0.7432, 0.9017], ["O", 0.6664, 0.0015, 0.5282], ["Mg", 0.971, 0.3184, 0.9506], ["O", 0.5068, 0.5893, 0.5408], ["O", 0.8837, 0.7122, 0.8246], ["O", 0.7563, 0.8449, 0.6323], ["Mg", 0.5005, 0.0649, 0.7731], ["O", 0.4648, 0.4352, 0.9658], ["O", 0.4173, 0.6403, 0.7672], ["Sr", 0.8732, 0.9266, 0.7226], ["Mg", 0.3601, 0.8394, 0.9452], ["Sr", 0.6215, 0.874, 0.7759], ["O", 0.5094, 0.9773, 0.8045], ["Sr", 0.2718, 0.5749, 0.5578], ["Sr", 0.7098, 0.6138, 0.853], ["Sr", 0.7353, 0.7732, 0.5601], ["O", 0.0224, 0.4801, 0.5426], ["O", 0.8614, 0.2077, 0.6467], ["O", 0.8318, 0.131, 0.9659], ["O", 0.8987, 0.2666, 0.9174], ["O", 0.188, 0.1734, 0.6584], ["Sr", 0.2767, 0.7318, 0.6722], ["O", 0.1648, 0.0132, 0.979], ["Sr", 0.2166, 0.4146, 0.6194], ["Sr", 0.2376, 0.0293, 0.6893], ["O", 0.115, 0.3653, 0.7239], ["O", 0.6522, 0.3144, 0.9659], ["Sr", 0.5656, 0.6227, 0.7332], ["O", 0.2154, 0.1105, 0.9167], ["Sr", 0.3082, 0.7537, 0.792], ["O", 0.6631, 0.1112, 0.8725], ["Sr", 0.6485, 0.8369, 0.9466], ["O", 0.1189, 0.0414, 0.7242], ["Sr", 0.1866, 0.7456, 0.6156], ["O", 0.3155, 0.7951, 0.5318], ["O", 0.9584, 0.0115, 0.5425], ["O", 0.0171, 0.2277, 0.596], ["O", 0.2255, 0.8162, 0.7091], ["O", 0.3604, 0.295, 0.6001], ["O", 0.5647, 0.2789, 0.9161], ["Sr", 0.5687, 0.4641, 0.6216], ["Sr", 0.3939, 0.2003, 0.885], ["Sr", 0.3409, 0.5038, 0.9403], ["O", 0.8713, 0.6867, 0.9659], ["Sr", 0.5656, 0.2694, 0.7321], ["O", 0.3278, 0.646, 0.5994], ["Sr", 0.6775, 0.505, 0.9391], ["O", 0.4028, 0.8806, 0.7561], ["O", 0.0001, 0.4919, 0.9653], ["Sr", 0.5362, 0.1245, 0.8384], ["Sr", 0.1571, 0.1107, 0.5724], ["O", 0.4524, 0.0021, 0.9671], ["O", 0.8534, 0.684, 0.5406], ["Sr", 0.4975, 0.8724, 0.8809], ["O", 0.6547, 0.328, 0.6422], ["Mg", 0.0194, 0.6604, 0.9522], ["Sr", 0.8982, 0.7384, 0.6216], ["Sr", 0.9583, 0.2445, 0.6868], ["Sr", 0.9657, 0.6589, 0.7049], ["O", 0.5179, 0.9059, 0.9226], ["Sr", 0.7558, 0.3627, 0.887], ["O", 0.4908, 0.1381, 0.6956], ["Sr", 0.9335, 0.4696, 0.6521], ["O", 0.6401, 0.0558, 0.5894], ["O", 0.3442, 0.1435, 0.5438], ["O", 0.4483, 0.3897, 0.7174], ["O", 0.4422, 0.6997, 0.7032], ["O", 0.1739, 0.782, 0.9332], ["O", 0.9573, 0.5373, 0.6083], ["Sr", 0.0371, 0.0735, 0.9441], ["Sr", 0.1102, 0.8854, 0.8293], ["Sr", 0.8057, 0.2644, 0.609], ["Sr", 0.8394, 0.0684, 0.8884], ["Sr", 0.6227, 0.1158, 0.6623], ["O", 0.3936, 0.1544, 0.7615], ["O", 0.2879, 0.9688, 0.8642]]}, "definitions": "The barrier for holes is the channel's valence edge less the insulator's, and that for electrons is the insulator's conduction edge less the channel's. By our own rule, the glass's valence edge passes over one filled level for every 20 anions, which in oxides usually puts it 0.2 to 0.7 eV under the highest, and with nitrogen can put it further. Its conduction edge passes over up to as many empty levels that are spread over fewer than ten atoms.", "run_times": ["r²SCAN and HSE06 on the channel's crystal (4 atoms): 11 s on 16 vCPUs (Intel Xeon).", "melt, quench and vibrations of the glass with PET-MAD, 6 runs (102 atoms): 894 to 1,882 s each on 4 vCPUs (AMD EPYC, Intel Xeon).", "r²SCAN relaxation of the glass in the DFT code, 6 runs (102 atoms): 158 to 782 s each on 16 vCPUs (Intel Xeon).", "levels of the glass in the DFT code, once with HSE06 and twice with dielectric-dependent PBE0, 6 runs (102 atoms): 407 to 656 s each on 16 vCPUs (Intel Xeon).", "melt and quench of the insulator on the channel with PET-MAD, 10 runs (285 atoms): 1,253 to 2,667 s each on 16 vCPUs (AMD EPYC).", "r²SCAN relaxation of the stack in the DFT code, 10 runs (375 atoms): 675 to 1,711 s each on 16 vCPUs (Intel Xeon)."]}